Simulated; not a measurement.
{"formula": "TiCu4Zn3", "space_group": "P4/mmm", "property": "electric field gradients and quadrupole couplings", "method": {"name": "r²SCAN", "program": "dft", "known_error": "In our tests on 74 crystals, 83 quadrupole couplings of various elements lay typically 10% from the measured ones, and within 25% four times in five, though small ones can be far off."}, "notes": ["The gradients are for atoms at rest. Vzz is the tensor's principal value of largest size. A coupling is the size of eQVzz/h, for the isotope's tabulated quadrupole moment Q (Stone, IAEA, INDC(NDS)-0833, 2021). A site's number counts its element's sites in the structure's order."], "caution": "Some of these results are doubtful; see the notes after them.", "values": {"sites": {"Ti": {"Vzz_1e21_V_per_m2": -1.21, "asymmetry": 0.0, "isotope": "49Ti", "quadrupole_coupling_size_MHz": 7.22, "highest_NQR_line_MHz": 1.55}, "Cu": {"Vzz_1e21_V_per_m2": 0.43, "asymmetry": 0.34, "Vzz_axis": "at right angles to c", "isotope": "63Cu", "quadrupole_coupling_size_MHz": 2.31, "highest_NQR_line_MHz": 1.18}, "Zn1": {"Vzz_1e21_V_per_m2": -5.95, "asymmetry": 0.0, "isotope": "67Zn", "quadrupole_coupling_size_MHz": 17.6, "highest_NQR_line_MHz": 5.27}, "Zn2": {"Vzz_1e21_V_per_m2": 4.09, "asymmetry": 0.0, "isotope": "67Zn", "quadrupole_coupling_size_MHz": 12.1, "highest_NQR_line_MHz": 3.62}, "Zn3": {"Vzz_1e21_V_per_m2": 1.39, "asymmetry": 0.0, "isotope": "67Zn", "quadrupole_coupling_size_MHz": 4.09, "highest_NQR_line_MHz": 1.23}}}, "structure": {"cell": {"a": 4.16, "c": 5.943}, "sites": [["Ti", "1a", 0, 0, 0], ["Cu", "4i", 0, 0.5, 0.255], ["Zn", "1b", 0, 0, 0.5], ["Zn", "1c", 0.5, 0.5, 0], ["Zn", "1d", 0.5, 0.5, 0.5]], "relaxed_in": "r²SCAN", "starting_structure": "a calculated one from the Alexandria database"}, "ground_state": {"method": "r²SCAN", "program": "dft", "energy_above_hull_meV_per_atom": 52, "magnetic_order": "none"}, "notes_on_the_results": {"notes": ["By Löwdin's projections, Cu's d orbitals hold 9.76 electrons, and dxy + dx²−y² − (dxz + dyz)/2 − dz² is −0.02, with z along the axis of Vzz. These counts move charge from anions to cations, so they compare only between sites with like neighbours, and to about 0.03 electron. A positive imbalance makes Vzz more positive, but uneven p orbitals, which aren't counted, often outweigh it.", "At Ti, Zn1, Zn2 and Zn3, a coarser mesh of k-points may change the gradient by up to a quarter, or by 0.04 × 10²¹ V/m² where it is small."]}, "run_times": {"this_property": ["r²SCAN single point with electric field gradients (8 atoms, 3,872 k-points): 18 s on 16 vCPUs (AMD EPYC).", "r²SCAN single point with electric field gradients (8 atoms, 1,792 k-points): 38 s on 4 vCPUs (AMD EPYC).", "r²SCAN single point (8 atoms, 864 k-points): 28 s on 4 vCPUs (AMD EPYC).", "Together these used 9.2 vCPU-minutes."]}}